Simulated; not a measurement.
{"formula": "Li3TlTh2Te6", "space_group": "C2/m", "property": "Bader charges", "method": {"name": "r²SCAN+rVV10, with Bader's analysis of the density", "program": "our DFT code", "known_error": "In our tests on over 100 crystals, our DFT code's and VASP's mean charges of an element differed by 0.01 e in the median, and by about 0.3 e at most, in perchlorates, where our DFT code's match a calculation with all the electrons."}, "notes": ["Sites are numbered by element in the order of the structure's list, and are given only where an element's atoms differ by 0.05 e or more.", "A Bader charge is not an oxidation state: in a salt it's usually smaller, and in an alloy it also counts how the atoms share the space.", "Our own script averages the atoms' charges, and gives any maximum of the density on a bond between two like atoms of a non-metal or metalloid to those atoms.", "The values leave out spin–orbit coupling."], "caution": "The crystal's structure or ground state is in some doubt; see the notes after the results.", "structure": {"cell": {"a": 18.894, "b": 4.487, "c": 9.003, "beta": 100.06}, "sites": [["Li", "2a", 0, 0, 0], ["Li", "4i", 0.342, 0, 0.6648], ["Tl", "2c", 0, 0, 0.5], ["Th", "4i", 0.3411, 0, 0.1695], ["Te", "4i", 0.1676, 0, 0.0839], ["Te", "4i", 0.1794, 0, 0.5989], ["Te", "4i", 0.4987, 0, 0.7758]], "relaxed_in": "r²SCAN+rVV10", "starting_structure": "a calculated one from the Alexandria database"}, "values": {"mean_charges_e": {"Li": 0.91, "Tl": 0.4, "Th": 2.03, "Te": -1.2}, "charges_of_unlike_sites_e": {"Te1": -1.23, "Te2": -1.19, "Te3": -1.16}, "mean_basin_volumes_Å3": {"Li": 4.5, "Tl": 29.9, "Th": 24.2, "Te": 47.3}}, "ground_state": {"method": "r²SCAN+rVV10", "program": "our DFT code", "energy_above_hull_meV_per_atom": 60, "magnetic_order": "none"}, "notes_on_the_results": {"notes": ["The remaining notes are on the crystal's structure and ground state.", "The crystal's relaxation moved far from the starting structure.", "In r²SCAN+rVV10, a gap as narrow as this crystal's is often half the real one, or less."]}, "run_times": {"this_property": ["Our DFT code, r²SCAN+rVV10 single point with Bader charges (12 atoms, 108 k-points): 18 s on 16 vCPUs (Intel Xeon)."]}}